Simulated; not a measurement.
{"series": "Pb adatoms on faces of Nb", "what_changes": "the face", "about": "These values are gathered from the members' own records, and the series may have further members that aren't given here. A pair of members is compared in the methods that have both. The methods disagree on it if two put it in opposite orders, each by more than any stated margin, and it's otherwise too close to tell if one is within that margin. Signs are counted likewise. A percentage is null where the mean size is within the margin. Agreement between methods doesn't show that they're right.", "quantities": [{"quantity": "barrier for hopping, in the easiest direction, in eV", "methods_and_checks": ["Plane-wave PAW in the DFT code. Sites and paths were searched on a learned potential that was corrected to each member's first method, and were converged in every semilocal one, while any hybrid's values are single points. A barrier for hopping is the highest saddle on the lowest route that was found from the adatom's lowest site to a copy of it, less that site's energy. On flat faces, mostly of metals, r²SCAN+rVV10's barriers have a median error of 26% against 87 measurements, which misses our mark of 20%."], "members": [{"member": "Nb(100)", "r²SCAN+rVV10": 1.229, "PBEsol": 1.159, "RPBE": 1.046}, {"member": "Nb(110)", "r²SCAN+rVV10": 0.171, "PBEsol": 0.192, "RPBE": 0.148}], "agreement": {"margin": 0.02, "all methods": {"on_each_member's_sign": {"agree": 2, "disagree": 0}, "on_each_pair's_order": {"agree": 1, "disagree": 0}}, "PBEsol against r²SCAN+rVV10": {"on_each_member's_sign": {"agree": 2, "disagree": 0}, "on_each_pair's_order": {"agree": 1, "disagree": 0}, "mean_difference": -0.0245, "mean_absolute_difference_as_percent_of_the_mean_size": 6.5, "mean_absolute_difference_in_changes_between_members_as_percent_of_their_mean_size": 8.6}, "RPBE against r²SCAN+rVV10": {"on_each_member's_sign": {"agree": 2, "disagree": 0}, "on_each_pair's_order": {"agree": 1, "disagree": 0}, "mean_difference": -0.103, "mean_absolute_difference_as_percent_of_the_mean_size": 14.7, "mean_absolute_difference_in_changes_between_members_as_percent_of_their_mean_size": 15.1}}}, {"quantity": "adsorption energy, in eV", "methods_and_checks": ["Plane-wave PAW in the DFT code. Sites and paths were searched on a learned potential that was corrected to each member's first method, and were converged in every semilocal one, while any hybrid's values are single points. An adsorption energy is from the clean slab and the free atom, and is negative where the atom binds. Against 26 measured adsorption energies of metal atoms, nearly all on metals, r²SCAN+rVV10's median error is 26% (0.53 eV; always guessing the measured median gives 15%), and it binds too strongly in 21. That misses our mark of 10%."], "members": [{"member": "Nb(100)", "r²SCAN+rVV10": -4.678, "PBEsol": -4.76, "RPBE": -3.796}, {"member": "Nb(110)", "r²SCAN+rVV10": -3.825, "PBEsol": -3.956, "RPBE": -3.193}], "agreement": {"margin": 0.02, "all methods": {"on_each_member's_sign": {"agree": 2, "disagree": 0}, "on_each_pair's_order": {"agree": 1, "disagree": 0}}, "PBEsol against r²SCAN+rVV10": {"on_each_member's_sign": {"agree": 2, "disagree": 0}, "on_each_pair's_order": {"agree": 1, "disagree": 0}, "mean_difference": -0.106, "mean_absolute_difference_as_percent_of_the_mean_size": 2.5, "mean_absolute_difference_in_changes_between_members_as_percent_of_their_mean_size": 5.7}, "RPBE against r²SCAN+rVV10": {"on_each_member's_sign": {"agree": 2, "disagree": 0}, "on_each_pair's_order": {"agree": 1, "disagree": 0}, "mean_difference": 0.757, "mean_absolute_difference_as_percent_of_the_mean_size": 17.8, "mean_absolute_difference_in_changes_between_members_as_percent_of_their_mean_size": 29.3}}}]}